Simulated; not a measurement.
{"formula": "Cu2NiS3", "space_group": "Cc", "property": "orbital make-up of the electronic states", "method": {"name": "r²SCAN, with Löwdin's projections of the states", "program": "our DFT code", "known_error": "In our tests on 61 crystals, our DFT code and VASP agreed within 0.05 eV on a centre and 1 point on a share nine times in ten, but another choice of orbitals often changes a share by 10 to 60% of itself, and typically moves a centre by 0.1 eV, or by 0.3 for an early metal's d and 0.7 for a metal's p."}, "notes": ["Our DFT code projects the states on free atoms' orbitals, made orthogonal by Löwdin's method, and our own script averages over energy, so counts and shares are approximate.", "A shell's centre is the mean energy of the middle 80% of its filled states, over all its element's atoms, and its marks are the means around their 10% and 90% points. Its count includes its share of the bonds, so a formally empty shell has one too.", "Energies are from the Fermi level, and states are counted down to −12 eV, or −17 for S 3p. A shell may have gaps between its marks, so its centre is a mean and needn't be a level. Weight in a distant band can pull a mark far out, and the centre too.", "Densities of states are of both spins, and are converged to about 5%, except beside narrow peaks and in dips. Those at the Fermi level are averaged over about 0.1 eV, so beside a steep edge they take in its tail.", "The rest of the states lies in shells that aren't named, such as most elements' outer s, or in no orbital, as between the atoms. Most metals' empty p shells aren't projected on, so their neighbours' counts and shares take in part of that weight.", "The remaining notes are on the crystal's structure and ground state.", "Without a U, r²SCAN can turn an insulating sulfide or selenide with moments into a metal, as r²SCAN did GaV₄S₈ in our tests, though most such metals had no gap in HSE06 either.", "r²SCAN can give a metal moments that are too large, or that the real one lacks, and can choose the wrong order."], "caution": "The crystal's structure or ground state is in some doubt; see the notes after the results.", "values": {"filled_shells": {"Cu 3d": {"electrons_per_atom": 9.5, "centre_eV": -2.64, "lower_mark_eV": -4.4, "upper_mark_eV": -1.1}, "Ni 3d": {"electrons_per_atom": 8.5, "centre_eV": -2.61, "lower_mark_eV": -4.8, "upper_mark_eV": -0.8}, "S 3p": {"electrons_per_atom": 4.8, "centre_eV": -3.85, "lower_mark_eV": -5.7, "upper_mark_eV": -0.6}}, "states_at_the_fermi_level_per_eV_per_atom": 0.63, "mean_states_per_eV_per_atom_in_ranges_from_the_fermi_level": {"−1.5 to 0 eV": 0.94, "−0.3 to 0 eV": 0.77, "0 to 0.3 eV": 0.52, "0 to 1.5 eV": 0.44}, "shares_at_the_fermi_level_percent": {"S 3p": 49, "Cu 3d": 25, "Ni 3d": 21, "the rest": 5}, "states_at_the_fermi_level_per_eV_per_atom_of_its_element": {"Cu 3d": 0.47, "Ni 3d": 0.8, "S 3p": 0.63}}, "structure": {"cell": {"a": 6.277, "b": 10.928, "c": 6.276, "beta": 109.17}, "sites": [["Cu", "4a", 0, 0.0838, 0], ["Cu", "4a", 0.0014, 0.2503, 0.501], ["Ni", "4a", -0.0001, 0.4163, 0.004], ["S", "4a", 0.1203, 0.4219, 0.3719], ["S", "4a", 0.1226, 0.2548, 0.88], ["S", "4a", 0.1331, 0.0838, 0.3788]], "relaxed_in": "r²SCAN", "starting_structure": "a calculated one from the Alexandria database"}, "ground_state": {"method": "r²SCAN", "program": "our DFT code", "energy_above_hull_meV_per_atom": 22, "magnetic_order": "antiferromagnetic"}, "notes_on_the_results": {"notes": ["Within 1.5 eV of the Fermi level the density of states, per eV and atom and averaged over about 0.1 eV, is highest (1.07) at −0.95 eV. It stays above half of that from −2.93 to +0.13 eV, which reaches beyond those 1.5 eV. Within 1.5 eV of the Fermi level it is lowest (0.078) at the upper end of that range.", "The remaining notes are on the crystal's structure and ground state.", "In its magnetic order, a distortion shifts atoms by up to 0.01 Å, which is averaged out in the structure that is given."]}, "run_times": {"this_property": ["Our DFT code, r²SCAN single point with density of states (24 atoms, 144 k-points, 847-point k-mesh for the density of states, spin-polarised): 16 min on 16 vCPUs (AMD EPYC)."]}}